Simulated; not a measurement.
{"formula": "Co2MnSi", "space_group": "Fm-3m", "property": "relaxed structure and ground state", "method": {"name": "r²SCAN+D4", "program": "dft", "in_general": "The crystal is relaxed with density functional theory in a plane-wave PAW code, using r²SCAN+D4, with spin. That is r²SCAN, a meta-GGA functional, with the D4 correction for dispersion forces. DFT starts from a learned potential's guess (PET-MAD or PET-OMat) where that lies near the starting structure, and from the starting structure too where the guess goes far. A few collinear magnetic orders are tried wherever a moment survives, and the relaxation keeps the starting symmetry unless such an order lowers it. All this is at 0 K, for perfectly ordered crystals, without zero-point energy, spin–orbit coupling or a Hubbard U. D4 adds an attraction between pairs of atoms, whose strength goes by their elements, their numbers of neighbours and their estimated charges, and a term for triples. For many elements the pairs' strength can change abruptly with the number of neighbours, which put steps of up to 40 meV per atom in the energies of their measured crystals as we scaled the cells. Such steps turned up with Be, Na, Mg, K, Ca, Cr, Mn, Fe, Co, Ni, Rb, Sr, Tc, Ru, Pd, In, Sn, Cs, Ba, Eu, Re, Os, Tl and Pb, though seldom with some of them. Smaller ones, of up to about 7 meV per atom, also turned up with some of the other elements, most often Mo and W.", "caveats": ["r²SCAN puts the magnetic metals Cr, Fe and Co too low in energy beside many of their compounds, so one that has been made can seem unstable, most of all where that element is among its competing phases. In our tests, the formation energies of CoSb, Co₂P, Zr₂Co, HfCo₂, FeGe, FeSi and Cr₃Si lay about 0.1 to 0.2 eV per atom above measured ones, but those of Pt's alloys with Cr or Fe (CrPt₃, FePt, FePt₃ and Fe₃Pt) lay about as far below."]}, "notes": ["r²SCAN puts the magnetic metals Cr, Fe and Co too low in energy beside many of their compounds, so one that has been made can seem unstable, most of all where that element is among its competing phases. In our tests, the formation energies of CoSb, Co₂P, Zr₂Co, HfCo₂, FeGe, FeSi and Cr₃Si lay about 0.1 to 0.2 eV per atom above measured ones, but those of Pt's alloys with Cr or Fe (CrPt₃, FePt, FePt₃ and Fe₃Pt) lay about as far below.", "The dispersion term of r²SCAN+D4 can change abruptly with an atom's number of neighbours. As we scaled measured crystals' cells, this put steps of up to 36 meV per atom in the energies of some with Mn, and of up to 9 meV per atom in the energies of some with Co. We didn't check this crystal or its elements' references for such a step. One could make its cell and energy wrong."], "structure": {"cell": {"a": 5.569}, "sites": [["Co", "8c", 0.25, 0.25, 0.25], ["Mn", "4a", 0, 0, 0], ["Si", "4b", 0.5, 0.5, 0.5]], "relaxed_in": "r²SCAN+D4", "starting_structure": "a calculated one from the Materials Project", "before_relaxation": {"space_group": "Fm-3m", "cell": {"a": 5.585}, "sites": [["Co", "8c", 0.25, 0.25, 0.25], ["Mn", "4a", 0, 0, 0], ["Si", "4b", 0.5, 0.5, 0.5]]}}, "values": {"volume_Å3_per_atom": 10.79, "density_g_per_cm3": 7.73, "formation_energy_eV_per_atom": -0.52, "band_gap_eV": 0.0, "magnetic_order": "ferromagnetic", "net_spin_moment_μB_per_formula_unit": 5.0, "largest_atomic_spin_moment_μB": 3.07}, "notes_on_the_results": {"notes": ["Relaxed Co₂MnSi: space group Fm-3m, 4 atoms in the primitive cell, 10.79 Å³ per atom, 7.73 g/cm³", "Neighbours: Co has 4 Si at 2.41 Å, 4 Mn at 2.41 Å and 6 Co at 2.78 Å. Mn has 8 Co at 2.41 Å and 6 Si at 2.78 Å. Si has 8 Co at 2.41 Å and 6 Mn at 2.78 Å. The shortest Mn–Mn distance is 3.94 Å and Si–Si 3.94 Å.", "Formation energy: −0.520 eV per atom, from ferromagnetic fcc Co (space group Fm-3m; r²SCAN+D4 puts this form 26 meV per atom lower than hcp Co), antiferromagnetic δ-Mn (space group Im-3m, not its usual form) and Si (space group Fd-3m).", "Magnetism: ferromagnetic, with a net moment of 5.00 μB per formula unit (μ₀M = 1.350 T). The moments within atomic spheres, whose radii are about 0.4 of each atom's shortest bond and so grow with it, are Co 1.09, Mn 3.07, Si −0.07 μB.", "This is the lowest state found from eight collinear starts. On the structure relaxed from parallel spins, rougher runs with fewer k-points give the states these energies in meV per Co or Mn atom, by the share of pairs that are opposed: parallel, 0; 1/4 of Co–Mn at 2.41 Å and 1/3 of Co–Co at 2.78 Å, +155; 1/4 of Co–Mn at 2.41 Å and half of Co–Co at 2.78 Å, +195. With each relaxed and with the full k-points, the best other state of short period lies 186 meV per Co or Mn atom higher. An order that turns over less often, as with two layers up and two down, or unevenly, as with one spin in four, lies closer to parallel spins, at +155 meV per Co or Mn atom in the rougher runs, but isn't counted as the best other state. The list leaves out further states, from +222 up.", "Band gap (r²SCAN+D4): none, so it is a metal. The density of states at the Fermi level, averaged over about 0.1 eV, is 0.27 per eV per atom. Its spin polarisation is 100%, in favour of the majority spin. It is a half-metal: the minority spin has a gap of 1.66 eV, with the Fermi level 0.25 eV above the gap's lower edge."]}, "run_times": {"this_calculation": ["r²SCAN+D4 single point, 6 runs (spin-polarised): from 8 s to 33 s (both of those: 8 atoms, 512 k-points, light settings) on 4 vCPUs, summing to 94 s.", "r²SCAN+D4 single point, 3 runs (spin-polarised): from 5 s (8 atoms, 1,323 k-points) to 8 s (16 atoms, 256 k-points, light settings) on 16 vCPUs, summing to 18 s.", "r²SCAN+D4 relaxation (4 atoms, 1,024 k-points, spin-polarised, 5 steps): 26 s on 4 vCPUs (Intel Xeon).", "r²SCAN+D4 relaxation, 4 runs (spin-polarised): from 5 s (4 atoms, 17×17×17 k-mesh, 4 steps) to 9 s (8 atoms, 500 k-points, 6 steps) on 16 vCPUs (AMD EPYC), summing to 27 s.", "r²SCAN+D4 single point, 3 runs (spin-polarised, light settings): from 25 s to 71 s (both of those: 4 atoms, 9×9×9 k-mesh) on 4 vCPUs, summing to 2.3 min.", "r²SCAN+D4 single point with band energies, 2 runs (4 atoms, 17×17×17 k-mesh, spin-polarised): 31 s (bands at 12 k-points) and 44 s (bands at 177 k-points) on 4 vCPUs (Intel Xeon).", "Together these used 34 vCPU-minutes."]}}